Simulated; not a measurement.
{"formula": "Hf3ZnO", "space_group": "Cmcm", "property": "electric field gradients and quadrupole couplings", "method": {"name": "r²SCAN", "program": "dft", "known_error": "In our tests on 74 crystals, 83 quadrupole couplings of various elements lay typically 10% from the measured ones, and within 25% four times in five, though small ones can be far off."}, "notes": ["The gradients are for atoms at rest. Vzz is the tensor's principal value of largest size. A coupling is the size of eQVzz/h, for the isotope's tabulated quadrupole moment Q (Stone, IAEA, INDC(NDS)-0833, 2021). A site's number counts its element's sites in the structure's order.", "Spin–orbit coupling is left out, which can move the gradients at and beside Hf. In our tests it moved some heavy elements' by next to nothing, and Bi's in Bi₂Se₃ by over half."], "caution": "Some of these results are doubtful; see the notes after them.", "structure": {"cell": {"a": 3.351, "b": 11.059, "c": 8.729}, "sites": [["Hf", "4c", 0, 0.0513, 0.25], ["Hf", "8f", 0, 0.3671, 0.0456], ["Zn", "4c", 0, 0.749, 0.25], ["O", "4a", 0, 0, 0]], "relaxed_in": "r²SCAN", "starting_structure": "a calculated one from the Alexandria database"}, "values": {"sites": {"Hf1": {"Vzz_1e21_V_per_m2": -27.2, "asymmetry": 0.01, "isotope": "177Hf", "quadrupole_coupling_size_MHz": 2217, "highest_NQR_line_MHz": 475}, "Hf2": {"Vzz_1e21_V_per_m2": 7.21, "asymmetry": 0.97, "isotope": "177Hf", "quadrupole_coupling_size_MHz": 587, "highest_NQR_line_MHz": 113}, "Zn": {"Vzz_1e21_V_per_m2": 6.22, "asymmetry": 0.52, "Vzz_axis": "along a", "isotope": "67Zn", "quadrupole_coupling_size_MHz": 18.4, "highest_NQR_line_MHz": 5.26}, "O": {"Vzz_1e21_V_per_m2": 1.22, "asymmetry": 0.68, "isotope": "17O", "quadrupole_coupling_size_MHz": 0.755, "highest_NQR_line_MHz": 0.21}}}, "ground_state": {"method": "r²SCAN", "program": "dft", "energy_above_hull_meV_per_atom": 40, "magnetic_order": "none"}, "notes_on_the_results": {"notes": ["At Hf1, Hf2 and O, a coarser mesh of k-points may change the gradient by up to a quarter, or by 0.04 × 10²¹ V/m² where it is small.", "Where the asymmetry is near 1, Vzz's sign and axis say little."]}, "run_times": {"this_property": ["r²SCAN single point with electric field gradients, 2 runs (10 atoms): 27 s (1,176 k-points) and 32 s (2,430 k-points) on 16 vCPUs (AMD EPYC)."]}}